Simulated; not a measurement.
{"formula": "CdGa4As4Se", "space_group": "R3m", "property": "second-order optical susceptibility", "method": {"name": "r²SCAN perturbation theory to third order, for the electrons at low frequency with the ions held", "program": "The DFT code, with our own scripts for the figures over directions", "known_error": "In our tests on CdTe, ZnGeP₂, GaAs and ZnO, whose gaps in r²SCAN are under 1.5 eV, the largest entries were 1.2, 1.2, 1.35 and 3.2 times those measured with infrared light (ZnO's by Zu et al., arXiv:2304.14532), and a smaller entry was far rougher."}, "notes": ["The response has local fields but no excitons, and keeps r²SCAN's own gap, which is about 0.7 eV on its k-mesh, though a mesh can miss the band edges.", "d is half of χ⁽²⁾, in Voigt's notation with x along a and z along c. Symmetry, and Kleinman's at low frequency, gives the entries that aren't listed, and all change sign in the inverted crystal.", "A powder's d is Kurtz and Perry's root mean square over orientations, which ignores phase matching. The largest d is a size, without its sign."], "values": {"powder_d_pm_per_V": 106, "largest_d_with_pump_and_harmonic_polarised_alike_pm_per_V": 148, "light_polarised_for_that_d": "at θ = 70° from z and φ = −30° from x", "d_pm_per_V": {"d33": 136, "d22": -104, "d31": -73.9}, "refractive_indices_for_light_polarised": {"across c": 3.313, "along c": 3.278}, "miller_ratio_pm_per_V": 0.11}, "structure": {"cell": {"a": 4.042, "c": 50.452}, "sites": [["Cd", "3a", 0, 0, 0], ["Ga", "3a", 0, 0, 0.1964], ["Ga", "3a", 0, 0, 0.4004], ["Ga", "3a", 0, 0, 0.5941], ["Ga", "3a", 0, 0, 0.7984], ["As", "3a", 0, 0, 0.0513], ["As", "3a", 0, 0, 0.2453], ["As", "3a", 0, 0, 0.4493], ["As", "3a", 0, 0, 0.8473], ["Se", "3a", 0, 0, 0.6422]], "relaxed_in": "r²SCAN", "starting_structure": "a calculated one from the Materials Project"}, "ground_state": {"method": "r²SCAN", "program": "dft", "energy_above_hull_meV_per_atom": 24, "magnetic_order": "none"}, "notes_on_the_results": {"notes": ["Miller's ratio is the powder's d over the cube of the mean linear susceptibility. The run bounds its own numerical error at 0.11 pm/V in an entry of d.", "The remaining notes are on the crystal's structure and ground state.", "At its size, the gap in r²SCAN is typically 20 to 40% too narrow, by our tests, and can be under half the real one."]}, "run_times": {"this_property": ["r²SCAN DFPT Raman tensors and χ⁽²⁾ with their ground state (10 atoms, 49 k-points, 1,323-point k-mesh for the density and further k-points of its own for the field's response): 13 min on 16 vCPUs (AMD EPYC)."]}}